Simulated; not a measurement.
{"formula": "Pd2AuGa", "space_group": "P4/mmm", "property": "Mössbauer parameters", "of": {"nucleus": "197Au"}, "method": {"name": "r²SCAN", "program": "dft", "known_error": "Those of linear gold(I) were 11 to 38% too small, and those of square-planar gold(III) up to 1.9 mm/s off, most of all where the measured one is near zero."}, "notes": ["Spin–orbit coupling is left out, which can move the gradients at and beside Au. In our tests it moved some heavy elements' by next to nothing, and Bi's in Bi₂Se₃ by over half."], "values": {"sites": {"Au": {"isomer_shift_mm_per_s": null, "quadrupole_splitting_mm_per_s": 0.04, "Vzz_1e21_V_per_m2": 0.38, "asymmetry": 0, "Vzz_axis": "along c"}}}, "structure": {"cell": {"a": 2.943, "c": 7.044}, "sites": [["Pd", "2g", 0, 0, 0.2823], ["Au", "1c", 0.5, 0.5, 0], ["Ga", "1d", 0.5, 0.5, 0.5]], "relaxed_in": "r²SCAN", "starting_structure": "a calculated one, made by putting other elements into a structure from the Materials Project or the Crystallography Open Database and relaxing it with the learned potential PET-OMat"}, "ground_state": {"method": "r²SCAN", "program": "dft", "energy_above_hull_meV_per_atom": 19, "magnetic_order": "none"}, "notes_on_the_results": {"notes": ["The parameters are for atoms at rest. Velocities are for the γ ray of 77.3 keV. The splitting has the sign of eQVzz, for the ground level's tabulated quadrupole moment Q of +547 mb (Stone, IAEA, INDC(NDS)-0833, 2021).", "At Au the isomer shift comes out as +0.12 mm/s.", "At Au, a coarser mesh of k-points changes the quadrupole splitting by 0.01 mm/s.", "By Löwdin's projections in the DFT code, Au's d orbitals hold 9.76 electrons, and dxy + dx²−y² − (dxz + dyz)/2 − dz² is +0.02, with z along the axis of Vzz. These counts move charge from anions to cations, so they compare only between sites with like neighbours, and to about 0.03 electron. A positive imbalance makes Vzz more positive, but uneven p orbitals, which aren't counted, often outweigh it.", "The isomer shift is against a source in Pt, from the density at the nucleus by a straight line that is fitted to the measured shifts of 12 sites. It misses those by nearly a fifth of their range, so the shift isn't given as a value."]}, "run_times": {"this_property": ["r²SCAN single point with electric field gradients (4 atoms, 15,884 k-points): 1.7 min on 4 vCPUs (Intel Xeon).", "r²SCAN single point with electric field gradients on a coarser k-mesh as a check (4 atoms, 6,272 k-points): 48 s on 4 vCPUs (Intel Xeon).", "r²SCAN single point (4 atoms, 3,468 k-points): 24 s on 4 vCPUs (AMD EPYC).", "Together these used 12 vCPU-minutes."]}}